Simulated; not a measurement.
{"formula": "C18H12O14Y2", "space_group": "P-1", "property": "relaxed structure and formation energy", "method": {"name": "r²SCAN+rVV10", "program": "dft", "known_error": "On molecular and organic crystals with hydrogen in our tests, none with a Hubbard U, it put 14 formation energies 0.1 eV per atom below their measured enthalpies, and made volumes 5% too small, on average. Its competing phases and elements may have used any of our builds. Put on one zero, their energies agreed within 0.13 meV per atom in nine of ten, but about one magnetic run in fifty ended in another state."}, "notes": ["The hull is built from a list of measured and predicted phases of these elements, in the same method. Most of those were relaxed by a learned potential and then loosely by DFT, which in a few left the potential's cell as it was.", "In our tests the cohesive energies of 22 transition metals missed by 0.4 eV per atom on average, and a compound carries its elements' errors in proportion.", "The formation energy leaves out zero-point energy, which matters with so much hydrogen.", "An organic compound can lie far above the hull and still keep, since its bonds change only over high barriers.", "The groups are judged by their atoms' distances, and leave out bonds to metals.", "A label such as H1 counts that element's sites, in the structure's order.", "Our list of phases has no other structure of this formula, so none was compared.", "The gap in r²SCAN+rVV10 is typically 20 to 30% too narrow, by our tests."], "structure": {"cell": {"a": 7.03, "b": 7.503, "c": 10.121, "alpha": 75.05, "beta": 72, "gamma": 88.06}, "sites": [["Y", "2i", 0.1866, 0.2838, 0.4867], ["H", "2i", 0.2239, 0.4136, 0.1503], ["H", "2i", 0.1907, 0.8002, 0.0879], ["H", "2i", 0.337, 0.3908, 0.8992], ["H", "2i", 0.279, 0.6618, 0.3275], ["H", "2i", 0.439, 0.8048, 0.8514], ["H", "2i", 0.4937, 0.587, 0.3288], ["C", "2i", 0.0646, 0.4895, 0.8577], ["C", "2i", 0.1284, 0.4646, 0.7098], ["C", "2i", 0.1258, 0.4498, 0.0847], ["C", "2i", 0.1897, 0.4386, 0.9434], ["C", "2i", 0.2133, 0.9885, 0.2761], ["C", "2i", 0.327, 0.8864, 0.0491], ["C", "2i", 0.3607, 0.9969, 0.1323], ["C", "2i", 0.4186, 0.9287, 0.5568], ["C", "2i", 0.4656, 0.8888, 0.9171], ["O", "2i", 0.0343, 0.5334, 0.6213], ["O", "2i", 0.1152, 0.8358, 0.3443], ["O", "2i", 0.1974, 0.1278, 0.324], ["O", "2i", 0.2497, 0.9877, 0.6052], ["O", "2i", 0.2702, 0.3593, 0.6752], ["O", "2i", 0.3591, 0.5519, 0.3312], ["O", "2i", 0.4711, 0.7659, 0.5908]], "relaxed_in": "r²SCAN+rVV10", "before_relaxation": {"source": "a measured one from the Crystallography Open Database", "space_group": "P-1", "cell": {"a": 7.099, "b": 7.586, "c": 10.214, "alpha": 75.32, "beta": 71.14, "gamma": 87.92}, "sites": [["Y", "2i", 0.1867, 0.2797, 0.486], ["H", "2i", 0.204, 0.3992, 0.1366], ["H", "2i", 0.2134, 0.8147, 0.0826], ["H", "2i", 0.2947, 0.3715, 0.9075], ["H", "2i", 0.3082, 0.6467, 0.3169], ["H", "2i", 0.4449, 0.8199, 0.8629], ["H", "2i", 0.4812, 0.5453, 0.3425], ["C", "2i", 0.0596, 0.4901, 0.8585], ["C", "2i", 0.1187, 0.467, 0.7099], ["C", "2i", 0.1205, 0.4384, 0.0822], ["C", "2i", 0.1762, 0.4252, 0.9445], ["C", "2i", 0.2173, 0.9831, 0.2778], ["C", "2i", 0.3292, 0.8888, 0.0498], ["C", "2i", 0.3622, 0.9943, 0.134], ["C", "2i", 0.4174, 0.9307, 0.5579], ["C", "2i", 0.4671, 0.8931, 0.9175], ["O", "2i", 0.0246, 0.5383, 0.6249], ["O", "2i", 0.1152, 0.835, 0.3456], ["O", "2i", 0.1975, 0.1208, 0.3275], ["O", "2i", 0.2503, 0.989, 0.6062], ["O", "2i", 0.2579, 0.3637, 0.6717], ["O", "2i", 0.3635, 0.5471, 0.3385], ["O", "2i", 0.4731, 0.7713, 0.5907]]}}, "values": {"formation_energy_eV_per_atom": -0.987, "energy_above_hull_meV_per_atom": 135, "cohesive_energy_eV_per_atom": 5.67, "band_gap_eV": 3.25, "gap_is_direct": false, "least_direct_gap_eV": 3.27, "density_g_per_cm3": 2.14, "volume_Å3_per_atom": 10.65, "magnetic_order": "none", "covalent_groups_of_non_metals_per_formula_unit": {"C8H4O4": 2, "H2O": 2, "C2O4": 1}, "dimensions_of_bonding": 3, "is_polar": false, "nearest_neighbours_Å": {"H–O": 0.98, "H–C": 1.08, "C–O": 1.25, "C–C": 1.38, "Y–O": 2.24}, "neighbours": {"Y": "8 O at 2.24 to 2.61 Å [distorted YO₈ triangular dodecahedron]", "H1, H2, H3 and H5": "1 C at 1.08 Å", "H4 and H6": "1 O at 0.98 Å, facing 1 O at 1.71 to 1.72 Å (O–H···O 172 to 178°)", "C1 and C7": "3 C at 1.40 to 1.49 Å", "C2, C5 and C8": "2 O at 1.25 to 1.27 Å (119 to 127° apart) and 1 C at 1.48 to 1.55 Å", "C3, C4, C6 and C9": "1 H at 1.08 Å and 2 C at 1.38 to 1.40 Å (C–C–C 119 to 120°)", "O1": "1 C at 1.27 Å and 2 Y at 2.37 and 2.61 Å", "O2, O3, O4, O5 and O7": "1 C at 1.25 to 1.27 Å and 1 Y at 2.24 to 2.36 Å", "O6": "2 H at 0.98 Å (109° apart) and 1 Y at 2.31 Å"}, "shortest_distances_of_other_pairs_Å": {"Y–C": 2.84}, "lowest_mixture_of_other_formulas": [{"formula": "H2O", "space_group": "R-3", "share_of_atoms": 0.359, "formation_energy_eV_per_atom": -1.067, "structure_is_from": "the Materials Project"}, {"formula": "C", "share_of_atoms": 0.337}, {"formula": "Y2(CO3)3", "space_group": "I2_13", "share_of_atoms": 0.152, "formation_energy_eV_per_atom": -2.463, "structure_is_by_analogy": true}, {"formula": "Y(CO3)(OH)", "space_group": "P2_12_12_1", "share_of_atoms": 0.152, "formation_energy_eV_per_atom": -2.391, "structure_is_by_analogy": true}], "energy_above_that_mixture_meV_per_atom": 135}, "measured": ["Measured at an unlisted temperature: a = 7.099 Å, b = 7.586 Å, c = 10.214 Å, α = 75.32°, β = 71.14° and γ = 87.92° (Zeitschrift für Kristallographie - New Crystal Structures 225, 571, 2010; COD 8102813). The relaxed volume is 2.6% smaller. In the measured cell, the relaxed fractional coordinates put every atom but H within 0.14 Å of its measured place, and every H within 0.32 Å. A measured place of H is often rough, above all where it was found with X-rays, which hardly see H and put it too near the atom that it is bonded to.", "Measured: volume 10.93 Å³/atom (293 K, diffraction)."], "notes_on_the_results": {"notes": ["DFT reaches this structure both by itself and after a learned potential has taken the relaxation's first steps. No distortion of lower symmetry was looked for, except any that an order of spins or orbitals brings, so the crystal may be unstable against one.", "Through its 8 O, Y shares an edge with 1 Y. That count leaves out C.", "The formation energy is relative to hcp Y (ferromagnetic in r²SCAN+rVV10, unlike the real metal; the moments lower that metal by about 40 meV per Y atom), H₂ molecules, graphite and O₂ molecules.", "No moments survive from a start with parallel spins.", "The band gap is indirect, from the zone-boundary point k = (0, 0.5, 0.5) to the zone-boundary point k = (0.5, −0.5, 0). The least direct gap lies at the zone-boundary point k = (0.5, −0.5, 0). Here k is in the reciprocal axes of the conventional cell."]}, "run_times": {"relaxation_and_ground_state": ["The learned potential PET-MAD, first guess at the structure, which DFT may not use (46 atoms): 33 s on 4 vCPUs (AMD EPYC).", "r²SCAN+rVV10 single point, 3 runs (46 atoms): from 14 s (24 k-points, spin-polarised) to 15 s (84 k-points) on 16 vCPUs (AMD EPYC), summing to 44 s.", "r²SCAN+rVV10 relaxation, 2 runs (46 atoms): 15 s (12 k-points, 8 steps) and 27 s (24 k-points, 9 steps) on 16 vCPUs (AMD EPYC).", "r²SCAN+rVV10 single point with band energies, 2 runs (46 atoms, 24 k-points): 15 s (bands at 59 k-points) and 20 s (bands at 108 k-points) on 16 vCPUs (AMD EPYC).", "Together these used 34 vCPU-minutes."]}}